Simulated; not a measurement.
{"formula": "Sr3YRhO6", "space_group": "R-3c", "property": "vacancy", "of": {"defect": "Rh vacancy", "charge": 0}, "method": {"name": "r²SCAN supercell, relaxed in a fixed cell", "program": "dft", "known_error": "In 25 pure metals the vacancy's energy was 0.3 eV from the measured one on average and up to 1.1 eV off, and five vacancies other than O's in compounds with a gap were 0.2 to 1.1 eV too low; no alloy or metallic compound was checked, and of magnetic compounds only two oxides, whose O vacancies were 0.3 and 0.9 eV too high."}, "notes": ["It is in a supercell of 88 atoms that repeats every 11.3 Å.", "In the compound the chemical potential of Rh is at most its element's, and wherever it is lower, the vacancy costs less by as much.", "Only the neutral defect was calculated, though in a crystal with a gap a charged one may cost less.", "The remaining notes are on the crystal's structure and ground state.", "In our tests on compounds of Rh, Ir, Pd, Pt or Au with oxygen or a halogen, the gap in r²SCAN was typically 30 to 50% narrower than HSE06's, which may itself be too wide."], "caution": "Some of these results are doubtful; see the notes after them.", "values": {"formation_energy_with_its_atom_put_in_its_element_eV": 3.43, "the_same_with_no_atom_moved_eV": 6.71, "element_as": "fcc Rh (space group Fm-3m)", "change_of_net_moment_muB": null}, "structure": {"cell": {"a": 9.775, "c": 11.335}, "sites": [["Sr", "18e", 0.3696, 0, 0.25], ["Y", "6a", 0, 0, 0.25], ["Rh", "6b", 0, 0, 0], ["O", "36f", 0.0226, 0.179, 0.3877]], "relaxed_in": "r²SCAN", "starting_structure": "a calculated one from the Materials Project"}, "ground_state": {"method": "r²SCAN", "program": "dft", "energy_above_hull_meV_per_atom": 0, "magnetic_order": "none"}, "notes_on_the_results": {"notes": ["Relaxing moves the nearest atoms: 6 O by 0.21 Å outwards.", "It has no moment in this cell, where both spins share an odd number of electrons equally, though a lone vacancy would have at least one unpaired. A state with 3.0 μB lies 0.22 eV lower in this cell. It was set aside, since it lies higher once each has its estimated correction for band filling. That estimate is rough for such a vacancy, so its moment is unsure. The crystal's gap in r²SCAN is 2.63 eV, and the vacancy leaves 3.0 holes in the valence band or near it. Electrons or holes crowd the band of so small a cell, and an estimate of that, 0.49 eV, has been taken off the energy. Even so, the vacancy's energy can lie 0.5 eV from a lone one's.", "Many real oxides, nitrides and halides trap a hole on one or two anions beside a cation's vacancy, and a functional without exact exchange tends to spread it. So such a vacancy's empty levels may lie much deeper in the gap, and nothing here shows that it is a shallow acceptor.", "A learned potential (PET-OMat) gave DFT its first guess, and found no other low minimum by pushing the atoms around this vacancy. Three further starting structures for DFT had a new bond between two of the vacancy's anions, or one anion moved into the empty site. Those gave no clearly lower form. Also relaxed: the same site from a starting structure with bonded anions, 2.43 eV higher (its largest move is O's 0.76 Å and its shortest new contact is O–O at 1.53 Å); the same site from a starting structure with bonded anions, 2.62 eV higher (its largest move is O's 0.86 Å and its shortest new contact is O–O at 1.52 Å)."]}, "run_times": {"this_property": ["The learned potential PET-OMat, relaxations of a supercell with a vacancy (87 atoms, 1 defect position): 41 s on 16 vCPUs (AMD EPYC).", "r²SCAN relaxation in a fixed cell, 9 runs (4 k-points): from 26 s (87 atoms, 4 steps) to 85 s (87 atoms, spin-polarised, 8 steps) on 16 vCPUs (AMD EPYC), summing to 8.3 min.", "r²SCAN single point, 9 runs (87 atoms): from 32 s (3×3×3 k-mesh) to 60 s (4 k-points, spin-polarised) on 16 vCPUs (AMD EPYC), summing to 7.0 min.", "r²SCAN single point, 3 runs: from 11 s (22 atoms, 16 k-points) to 46 s (87 atoms, 4 k-points) on 4 vCPUs (AMD EPYC), summing to 73 s.", "r²SCAN single point, 2 runs (87 atoms, 4 k-points, spin-polarised): 2.6 to 3.7 min each on 4 vCPUs (Intel Xeon).", "Together these used 4.7 vCPU-hours.", "Its runs, timed or not, include those on the perfect crystal, but not any shared ones behind its element's energy."]}}